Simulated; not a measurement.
{"formula": "NH4OCN", "space_group": "P4/nmm", "property": "relaxed structure and formation energy", "method": {"name": "r²SCAN+rVV10", "program": "dft", "known_error": "On molecular and organic crystals with hydrogen in our tests, none with a Hubbard U, it put 14 formation energies 0.1 eV per atom below their measured enthalpies, and made volumes 5% too small, on average. Its competing phases and elements may have used any of our builds. Put on one zero, their energies agreed within 0.13 meV per atom in nine of ten, but about one magnetic run in fifty ended in another state."}, "notes": ["A learned potential took the relaxation's first steps, and DFT finished it. No distortion of lower symmetry was looked for, except any that an order of spins or orbitals brings, so the crystal may be unstable against one.", "The hull is built from a list of measured and predicted phases of these elements, in the same method. Most of those were relaxed by a learned potential and then loosely by DFT, which in a few left the potential's cell as it was.", "The formation energy leaves out zero-point energy, which matters with so much hydrogen, and in our tests those of compounds rich in N–H bonds lay 0.06 to 0.19 eV per atom below their measured enthalpies.", "The cohesive energy is relative to free atoms, and not to free molecules.", "A label such as N1 counts that element's sites, in the structure's order.", "The formation energy is relative to graphite, H₂ molecules, O₂ molecules and N₂ molecules.", "In a crystal of molecules, the gap in r²SCAN+rVV10 was typically 35 to 45% narrower than by G₀W₀ in our tests."], "structure": {"origin_choice": 2, "cell": {"a": 4.982, "c": 5.537}, "sites": [["C", "2c", 0.25, 0.25, 0.5014], ["H", "8i", 0.25, 0.5808, 0.1081], ["O", "2c", 0.25, 0.25, 0.7175], ["N", "2a", 0.75, 0.25, 0], ["N", "2c", 0.25, 0.25, 0.2851]], "relaxed_in": "r²SCAN+rVV10", "before_relaxation": {"source": "a calculated one from the Open Quantum Materials Database", "space_group": "P4/nmm", "origin_choice": 2, "cell": {"a": 4.892, "c": 5.565}, "sites": [["C", "2c", 0.25, 0.25, 0.4894], ["H", "8i", 0.25, 0.5755, 0.1085], ["O", "2c", 0.25, 0.25, 0.7061], ["N", "2a", 0.75, 0.25, 0], ["N", "2c", 0.25, 0.25, 0.2725]]}}, "values": {"formation_energy_eV_per_atom": -0.524, "energy_above_hull_meV_per_atom": 50, "cohesive_energy_eV_per_atom": 4.21, "band_gap_eV": 5.12, "gap_is_direct": false, "least_direct_gap_eV": 5.25, "density_g_per_cm3": 1.45, "volume_Å3_per_atom": 8.59, "magnetic_order": "none", "dimensions_of_bonding": 0, "is_polar": false, "nearest_neighbours_Å": {"H–N": 1.03, "C–N": 1.2, "C–O": 1.2}, "neighbours": {"C": "1 O at 1.20 Å and 1 N at 1.20 Å (O–C–N 180°)", "H": "1 N at 1.03 Å, facing 1 N at 1.92 Å (N–H···N 175°)", "O": "1 C at 1.20 Å", "N1": "4 H at 1.03 Å", "N2": "1 C at 1.20 Å"}, "lowest_mixture_of_other_formulas": [{"formula": "NH4CH2O2N", "space_group": "Ibam", "share_of_atoms": 0.688, "formation_energy_eV_per_atom": -0.731, "structure_is_from": "the Materials Project"}, {"formula": "C3H6N6", "space_group": "P2_1/c", "share_of_atoms": 0.312, "formation_energy_eV_per_atom": -0.23}], "energy_above_that_mixture_meV_per_atom": 50}, "measured": ["Measured: density 1.342 g/cm³ (tetragonal).", "Measured: density 1.342 g/cm³ (293 K).", "Measured: formation enthalpy -74.7 kcal/mol (cyanate, single crystal).", "Measured: formation enthalpy -72.75 kcal/mol, or -0.3943 eV/atom (single crystal, 298 K)."], "notes_on_the_results": {"notes": ["The strongest bonds, judged by their lengths, form separate NH₄ and OCN groups, and the shortest contact between those is H–N at 1.92 Å. Between atoms other than H it is O–N at 2.94 Å.", "Another structure of this formula, a measured one (COD 1566508) in space group P-42_1m, made of separate CH₄ON₂ molecules, lies 48 meV per atom below the crystal. That structure has a formation energy of −0.572 eV per atom and 8.7 Å³ per atom, and is listed with 16 atoms in its primitive cell. On its own mesh of k-points, that structure's gap is 5.5 eV in r²SCAN+rVV10.", "No moments survive from a start with parallel spins.", "The band gap is indirect, from Z to Γ. The least direct gap lies at Γ."]}, "run_times": {"relaxation_and_ground_state": ["r²SCAN+rVV10 single point (16 atoms, 64 k-points, spin-polarised): 9 s on 4 vCPUs (Intel Xeon).", "r²SCAN+rVV10 relaxation (16 atoms, 64 k-points, 9 steps): 17 s on 4 vCPUs (Intel Xeon).", "r²SCAN+rVV10 relaxation (16 atoms, 288 k-points, 2 steps): 3 s on 16 vCPUs (AMD EPYC).", "r²SCAN+rVV10 single point with band energies, 2 runs (16 atoms, 64 k-points): 7 s (bands at 13 k-points) and 9 s (bands at 61 k-points) on 4 vCPUs (Intel Xeon).", "Together these used 3.6 vCPU-minutes."]}}